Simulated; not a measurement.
{"formula": "Mg2Cu5Zn5", "space_group": "Pmmm", "property": "Bader charges", "method": {"name": "r²SCAN, with Bader's analysis of the density", "program": "our DFT code", "known_error": "In our tests on over 100 crystals, our DFT code's and VASP's mean charges of an element differed by 0.01 e in the median, and by about 0.3 e at most, in perchlorates, where our DFT code's match a calculation with all the electrons."}, "notes": ["Sites are numbered by element in the order of the structure's list, and are given only where an element's atoms differ by 0.05 e or more.", "A Bader charge is not an oxidation state: in a salt it's usually smaller, and in an alloy it also counts how the atoms share the space.", "Our own script averages the atoms' charges, and gives any maximum of the density on a bond between two like atoms of a non-metal or metalloid to those atoms.", "Electrons between the atoms, as in an electride, count as an atom's unless the density has a maximum there."], "values": {"mean_charges_e": {"Mg": 1.58, "Cu": -0.51, "Zn": -0.13}, "charges_of_unlike_sites_e": {"Cu1": -0.34, "Cu2": -0.51, "Cu3": -0.59}, "mean_basin_volumes_Å3": {"Mg": 6.9, "Cu": 16.2, "Zn": 15.8}}, "structure": {"cell": {"a": 4.107, "b": 4.971, "c": 8.533}, "sites": [["Mg", "1a", 0, 0, 0], ["Mg", "1g", 0, 0.5, 0.5], ["Cu", "1d", 0.5, 0, 0.5], ["Cu", "2q", 0, 0, 0.3358], ["Cu", "2r", 0, 0.5, 0.1663], ["Zn", "1f", 0.5, 0.5, 0], ["Zn", "4v", 0.5, 0.2501, 0.2553]], "relaxed_in": "r²SCAN", "starting_structure": "a calculated one from the Alexandria database"}, "ground_state": {"method": "r²SCAN", "program": "our DFT code", "energy_above_hull_meV_per_atom": 59, "magnetic_order": "none"}, "run_times": {"this_property": ["Our DFT code, r²SCAN single point with Bader charges (12 atoms, 504 k-points): 65 s on 4 vCPUs (Intel Xeon)."]}}